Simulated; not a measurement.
{"formula": "LiGd2MoO6", "space_group": "C2/m", "property": "orbital make-up of the electronic states", "method": {"name": "r²SCAN+U (U = 2.7 eV on Mo), with Löwdin's projections of the states", "program": "our DFT code", "known_error": "In our tests on eleven compounds of Cr to Ni, VASP's U, which acts on other orbitals than our DFT code's, gave the d states 1 to 9 points more of the valence edge, in one made the lowest empty state another band's, and moved the d states' centre up by up to 0.4 eV and the anion's p down by up to 0.6 in the five where those were compared, while another choice of orbitals often changes a share by 10 to 60% of itself."}, "notes": ["Our DFT code projects the states on free atoms' orbitals, made orthogonal by Löwdin's method, and our own script averages over energy, so counts and shares are approximate.", "A shell's centre is the mean energy of the middle 80% of its filled states, over all its element's atoms, and its marks are the means around their 10% and 90% points. Its count includes its share of the bonds, so a formally empty shell has one too.", "What a shell has below the lowest energy that is counted, as in the 2s bands of N, O and F, is left out, so its count can be short.", "r²SCAN puts Gd's filled 4f states about 3 eV too high, and its empty ones too low.", "Energies are from the valence-band top, and states are counted down to −12 eV. A shell may have gaps between its marks, so its centre is a mean and needn't be a level. Weight in a distant band can pull a mark far out, and the centre too.", "The U lowers the filled states of the shell that it acts on and raises the empty ones, so these figures depend on its size.", "The shares of the highest filled and the lowest empty state are means over any states that are degenerate with them. Those within 0.3 eV can differ, since a flatter band nearby can outweigh that state.", "The rest of the states lies in shells that aren't named, such as most elements' outer s, or in no orbital, as between the atoms. Most metals' empty p shells aren't projected on, so their neighbours' counts and shares take in part of that weight.", "The d shell of Gd is wide enough to take in part of the neighbours' states, so its weight in the filled states can be too high.", "These states are calculated without spin–orbit coupling, which would split Gd 4f.", "The remaining notes are on the crystal's structure and ground state.", "The gap in r²SCAN+U may be too narrow, but a U on Mo or W can also open a gap in a crystal that is really a metal.", "r²SCAN+U can choose the wrong magnetic order, or give one to a crystal that really has none."], "caution": "The crystal's structure or ground state is in some doubt; see the notes after the results.", "structure": {"cell": {"a": 9.506, "b": 5.465, "c": 5.533, "beta": 123.99}, "sites": [["Li", "2a", 0, 0, 0], ["Gd", "4i", 0.2531, 0, 0.7867], ["Mo", "2d", 0, 0.5, 0.5], ["O", "4i", 0.2717, 0, 0.3916], ["O", "8j", 0.0687, 0.2539, 0.8153]], "relaxed_in": "r²SCAN+U (U = 2.7 eV on Mo)", "starting_structure": "a calculated one from the Alexandria database"}, "values": {"filled_shells": {"Gd 5d": {"electrons_per_atom": 1.2, "centre_eV": -4.11, "lower_mark_eV": -5.8, "upper_mark_eV": -2.3}, "Gd 4f": {"electrons_per_atom": 7.1, "centre_eV": -4.0, "lower_mark_eV": -4.4, "upper_mark_eV": -3.4}, "Mo 4d": {"electrons_per_atom": 3.5, "centre_eV": -4.95, "lower_mark_eV": -6.2, "upper_mark_eV": -0.8}, "O 2p": {"electrons_per_atom": 4.9, "centre_eV": -3.53, "lower_mark_eV": -5.6, "upper_mark_eV": -2.0}}, "shares_within_0.3_eV_of_the_valence_band_top_percent": {"Mo 4d": 48, "O 2p": 43, "Gd 5d": 5, "Gd 4f": 1, "the rest": 4}, "shares_within_0.3_eV_of_the_conduction_band_bottom_percent": {"Mo 4d": 63, "O 2p": 25, "Gd 5d": 5, "Gd 4f": 3, "the rest": 4}, "shares_of_the_highest_filled_state_percent": {"Mo 4d": 47, "O 2p": 44, "Gd 5d": 4, "Gd 4f": 1, "the rest": 4}, "shares_of_the_lowest_empty_state_percent": {"Mo 4d": 62, "O 2p": 25, "Gd 4f": 6, "Gd 5d": 4, "the rest": 4}}, "ground_state": {"method": "r²SCAN+U", "program": "our DFT code", "energy_above_hull_meV_per_atom": 70, "magnetic_order": "antiferromagnetic"}, "notes_on_the_results": {"notes": ["The remaining notes are on the crystal's structure and ground state.", "Another structure of this formula, one built by analogy with a form of LiLa₂MoO₆, in space group P2_1/c, lies 48 meV per atom below the crystal.", "The electrons with a U may settle in several states, and this is the lowest that a search found in this cell."]}, "run_times": {"this_property": ["Our DFT code, r²SCAN+U single point with density of states (20 atoms, 6×6×6 k-mesh, 12×12×12 k-mesh for the density of states, spin-polarised): 2.9 min on 16 vCPUs (Intel Xeon)."]}}